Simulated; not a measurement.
{"formula": "AgCuCr2O4", "space_group": "P-6m2", "property": "dielectric response", "method": {"name": "r²SCAN+U (U = 1 eV on Cr) finite displacements for the vibrations and the Born charges, by forces and Berry phases, and HSE06 perturbation theory for the electronic permittivity, at 0 K, in its magnetic order and averaged over that order's domains", "program": "dft", "known_error": "In our tests of this method on magnetic insulators in which HSE06 gave a value, most of them with a U, the electronic permittivity was typically 5% from the measured one (12 crystals, whose mean errors reached 10%), and the static one typically 7% (15, many measured at room temperature, whose mean errors reached 21%)."}, "notes": ["Perturbation theory here doesn't take r²SCAN with spin, so the electronic permittivity is HSE06's, on the same structure.", "The indices and the reflectance, at normal incidence, hold well below the gap and above the vibrations, and the polarisability is by Clausius and Mossotti's relation. A single permittivity is a mean over directions, and the single index and the reflectance follow from the mean electronic permittivity. The principal indices are listed lowest first, and the birefringence is their spread.", "Tensors have x along a and y in the plane of a and b, and a Born tensor is that of the atom at its site's listed position, with a row for each direction of the field. An element's sites are numbered in the structure's order.", "The listed frequencies are harmonic, at Γ and transverse, with each degenerate set given once. Stability away from Γ wasn't calculated.", "The static permittivity is for a cell that keeps its shape, so it leaves out any part from a piezoelectric strain.", "The remaining notes are on the crystal's structure and ground state.", "In our tests on oxides, the gap in r²SCAN with a U missed measured ones by 0.5 eV on average, and was about as often too wide as too narrow.", "r²SCAN+U can choose the wrong magnetic order, or give one to a crystal that really has none."], "caution": "The crystal's structure or ground state is in some doubt; see the notes after the results.", "structure": {"cell": {"a": 2.978, "c": 11.902}, "sites": [["Ag", "1a", 0, 0, 0], ["Cu", "1d", "1/3", "2/3", 0.5], ["Cr", "2i", "2/3", "1/3", 0.2608], ["O", "2g", 0, 0, 0.1763], ["O", "2h", "1/3", "2/3", 0.3457]], "relaxed_in": "r²SCAN+U (U = 1 eV on Cr)", "starting_structure": "a calculated one from the Open Quantum Materials Database"}, "values": {"static_permittivity": 8.79, "electronic_permittivity": 5.73, "ionic_permittivity": 3.06, "refractive_index": 2.39, "principal_refractive_indices": [2.262, 2.456, 2.456], "birefringence": 0.193, "reflectance_below_the_gap": 0.169, "electronic_polarisability_Å3_per_formula_unit": 13.4, "static_permittivity_tensor": [[9.9, 0, 0], [0, 9.9, 0], [0, 0, 6.55]], "electronic_permittivity_tensor": [[6.03, 0, 0], [0, 6.03, 0], [0, 0, 5.12]], "born_charges_e": [{"site": "Ag", "mean": 1.11, "tensor": [[0.71, 0, 0], [0, 0.71, 0], [0, 0, 1.9]]}, {"site": "Cu", "mean": 0.88, "tensor": [[0.57, 0, 0], [0, 0.57, 0], [0, 0, 1.52]]}, {"site": "Cr", "mean": 3.1, "tensor": [[3.65, 0, 0], [0, 3.65, 0], [0, 0, 2.01]]}, {"site": "O1", "mean": -2.09, "tensor": [[-2.18, 0, 0], [0, -2.18, 0], [0, 0, -1.91]]}, {"site": "O2", "mean": -2.01, "tensor": [[-2.11, 0, 0], [0, -2.11, 0], [0, 0, -1.81]]}], "infrared_active_frequencies_cm-1": [71, 132, 209, 353, 467, 499, 640, 727], "permittivity_that_each_adds": [0.14, 0.02, 0.02, 0.0, 0.1, 2.32, 0.39, 0.06], "other_optical_frequencies_cm-1": [49, 245, 454, 486, 654, 714], "highest_polar_longitudinal_frequency_cm-1": 758}, "ground_state": {"method": "r²SCAN+U", "program": "dft", "energy_above_hull_meV_per_atom": 0, "magnetic_order": "antiferromagnetic"}, "notes_on_the_results": {"notes": ["Of the 3.06 that the ions add to the mean permittivity, 2.32 comes from the vibration at 499 cm⁻¹ (kinetic energy 68% O and 32% Cr) and 0.39 from that at 640 cm⁻¹ (81% O and 16% Cr). The lowest vibration that adds 0.1 or more is at 71 cm⁻¹ (67% Ag, 17% Cu and 11% Cr), and adds 0.14. The polar vibrations' mean frequency, weighted by what each adds and taken over inverse squares, is 275 cm⁻¹.", "The lowest optical vibration's kinetic energy is 64% Cr and 36% O, and the highest one's 87% O and 10% Cu.", "For comparison, the crystal was relaxed again and calculated wholly in PBEsol, with a U of 2.8 eV on Cr. Its volume there is 1.1% smaller. Its gap on the k-mesh is then 1.57 eV. That gives a mean electronic permittivity of 7.72 and a static one of 10.5, with the lowest vibration at 50 cm⁻¹. That relaxation, and any run in PBEsol with phonons or Berry phases, count in this record's times, but not in its values.", "The remaining notes are on the crystal's structure and ground state.", "In its magnetic order, a distortion strains the crystal by up to 0.3% and shifts atoms by up to 0.01 Å, which is averaged out in the structure that is given."]}, "run_times": {"this_property": ["r²SCAN+U finite-difference Γ-point phonons with their ground state (32 atoms, 48 k-points, spin-polarised): 28 min on 16 vCPUs (Intel Xeon).", "r²SCAN+U single point with Berry-phase polarisation, 27 runs (32 atoms, 150 k-points, spin-polarised): 84 s to 4.8 min each on 16 vCPUs (Intel Xeon), summing to 85 min.", "HSE06 single point (32 atoms, 12 k-points, spin-polarised): 2.9 min on 16 vCPUs (Intel Xeon).", "HSE06 DFPT permittivity and Born charges with their ground state (32 atoms, 12 k-points, further k-points of its own for the field's response, spin-polarised): 16 min on 32 vCPUs (Intel Xeon).", "PBEsol+U single point (32 atoms, 32 k-points, spin-polarised): 42 s on 4 vCPUs (Intel Xeon).", "PBEsol+U single point (32 atoms, 120 k-points, spin-polarised): 63 s on 16 vCPUs (Intel Xeon).", "PBEsol+U relaxation (32 atoms, 32 k-points, spin-polarised, 6 steps): 46 s on 16 vCPUs (Intel Xeon).", "PBEsol+U single point with band energies, 5 runs (32 atoms, 120 k-points, spin-polarised): from 51 s (bands at 10 k-points) to 1.9 min (bands at 76 k-points) on 16 vCPUs (Intel Xeon), summing to 7.4 min.", "PBEsol+U DFPT Γ-point phonons, permittivity and Born charges with their ground state (32 atoms, 48 k-points, further k-points of its own for the field's response, spin-polarised): 10 min on 16 vCPUs (Intel Xeon).", "Together these used 45 vCPU-hours."]}}